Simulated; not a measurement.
{"molecule": "NiH(iPr-amd)", "what": "The cross section and rate for the ionisation of (N,N'-diisopropylacetamidinato)hydridonickel by electrons, with its polarisability, in the gas", "formula": "C8H18N2Ni", "ligands": {"iPr-amd": "N,N'-diisopropylacetamidinato"}, "about": "Each species is calculated as one molecule in vacuum, in its lowest form found. Molecules are chosen to fill series, and some have never been made.", "series": ["The ions of Ni(iPr-amd)X, in the gas", "The ions of NiHX, in the gas", "The ions of NiH₂₋ₙ(iPr-amd)ₙ, in the gas"], "method": {"structure": "The lowest form found of the neutral, a triplet, from starts that the learned potential OrbMol-v2 proposed. It was relaxed in ωB97X-D3(BJ), in PySCF.", "cross_section": "The binary-encounter-Bethe (BEB) model of Kim and Rudd (Phys. Rev. A 50, 3954), a formula with no fitted constant, on the binding and kinetic energies of Hartree–Fock orbitals from PySCF 2.15.1. Those are in def2-TZVP. The level with the largest share (99%) of the orbital that ωB97X-D3(BJ)'s ion lacks is moved to ωB97M-V's vertical ionisation energy, as is any that lies above that, and the others keep Hartree–Fock's energies, which are often too deep. The rates depend strongly on those levels, so they're rougher than the peak. It's the total over all the ions that a collision gives, but leaves out excitation followed by autoionisation. Orbitals of like energies are listed together. Atoms beyond Ne have that basis uncontracted, and SBKJC core potentials, after Huo and Kim (Chem. Phys. Lett. 319, 576). Ionisation from those cores is left out.", "on_G₀W₀'s_levels": "The same sum, on ωB97X-D3(BJ)'s orbitals in that basis, with their binding energies from PySCF's G₀W₀ (density-fitted, by analytic continuation), and with no level moved. Each estimates a band of the photoelectron spectrum, without spin–orbit coupling, though beyond about 20 eV a real band often breaks up into satellites. Levels that DFT puts deeper than 40 eV only keep DFT's energies, and are marked so. A level's make-up is Löwdin's, in the free atoms' orbitals. Each spin has levels of its own, which only roughly stand for the ion's multiplets.", "dipole_and_polarisability": "ωB97M-V without its VV10 term, in PySCF, with all electrons in x2c-TZVPPall and diffuse functions. The polarisability is the electronic part alone, from the dipole in small static fields."}, "checks_against_measurements": ["On 1 measured peak cross section of a transition metal's compound, BEB on Hartree–Fock's levels is off by 0.30 Å² (2.0%), but that is too few to judge. BEB on G₀W₀'s levels is off by 9.7%.", "The rates, and the cross sections away from the peak, aren't checked.", "On 23 measured first photoelectron bands of transition metals' compounds (mostly closed shells), G₀W₀ is off by a mean of 0.25 eV (2.6%) and at most 0.7 eV, which passes the limit of 5% that was set beforehand. Their deeper levels aren't checked.", "On 16 measured polarisabilities (of hydrides, halides, three metallocenes and OsO4), ωB97M-V is off by a mean of 0.31 Å³ (3.6%), which passes the limit of 6% that was set beforehand, as do its trends. It had no case like this one, so this counts as unchecked."], "doubts": ["Some of these results are doubtful; see the notes after them."], "vertical_ionisation_energy_eV": {"ωB97M-V": 7.53, "PBE0-D3(BJ)": 7.38, "r²SCAN-D4": 7.35, "B2GP-PLYP-D3(BJ)": 7.61}, "Hartree–Fock_orbitals_[binding_eV,kinetic_eV,electrons]": [[8.6, 47.7, 2, "moved to the ionisation energy"], [9.7, 31.6, 1], [10.4, 31.4, 1], [11.3, 54.7, 1], [11.8, 45.2, 2], [11.9, 40.3, 1], [12.2, 39.0, 2], [13.0, 38.7, 2], [13.3, 33.7, 4], [13.7, 34.8, 3], [13.9, 38.0, 1], [14.4, 34.7, 1], [14.5, 29.0, 5], [15.1, 29.9, 1], [15.1, 34.3, 1], [15.4, 39.4, 1], [15.6, 29.8, 2], [15.7, 48.6, 1], [15.9, 193.2, 1], [16.1, 164.8, 1], [16.2, 28.7, 1], [16.2, 38.5, 1], [16.4, 198.8, 1], [16.5, 29.1, 1], [16.6, 33.5, 1], [16.7, 38.3, 1], [17.0, 62.5, 1], [17.3, 108.9, 1], [18.1, 58.7, 1], [18.2, 181.9, 1], [18.3, 213.9, 1], [18.4, 31.9, 1], [18.4, 105.5, 1], [18.8, 157.7, 1], [19.5, 39.6, 1], [19.6, 64.3, 1], [19.9, 232.4, 1], [20.0, 193.5, 1], [21.0, 38.8, 1], [21.2, 68.7, 1], [22.7, 40.8, 2], [25.2, 34.9, 4], [27.0, 37.2, 2], [27.1, 43.0, 2], [28.8, 37.7, 2], [31.6, 46.7, 2], [34.5, 48.5, 2], [85.4, 125.8, 3], [92.4, 127.6, 3], [132.0, 66.3, 1], [137.9, 66.9, 1], [305.9, 435.9, 16], [422.3, 601.8, 4]], "BEB_cross_section_Å²": {"8 eV": 0.09, "10 eV": 0.518, "12 eV": 1.17, "15 eV": 3.21, "20 eV": 8.61, "30 eV": 17.0, "50 eV": 24.6, "70 eV": 26.5, "100 eV": 26.3, "200 eV": 21.5, "500 eV": 13.1, "1000 eV": 8.05}, "its_peak": {"eV": 80, "Å²": 26.7}, "BEB_rate_coefficient_for_Maxwellian_electrons_m³_per_s": {"kT = 2 eV": {"value": 7.8e-16, "with_the_methods'_highest_and_lowest_ionisation_energies": [7.5e-16, 8.4e-16]}, "kT = 3 eV": {"value": 5.3e-15, "with_the_methods'_highest_and_lowest_ionisation_energies": [5.2e-15, 5.5e-15]}, "kT = 5 eV": {"value": 3.2e-14, "with_the_methods'_highest_and_lowest_ionisation_energies": [3.2e-14, 3.3e-14]}, "kT = 10 eV": {"value": 1.7e-13, "with_the_methods'_highest_and_lowest_ionisation_energies": [1.7e-13, 1.7e-13]}}, "on_G₀W₀'s_levels": {"G₀W₀_levels_[binding_eV,kinetic_eV,electrons,make-up]": [[7.8, 55.5, 2, "80% N 2p"], [8.8, 57.3, 1, "45% H 1s, 23% N 2p"], [9.5, 58.3, 1, "45% H 1s, 25% N 2p"], [9.7, 80.9, 1, "46% N 2p, 20% H 1s"], [9.8, 147.0, 1, "55% Ni 3d"], [10.1, 116.0, 1, "38% Ni 3d, 32% N 2p"], [10.6, 71.3, 1, "30% N 2p, 23% C 2p"], [10.6, 111.4, 1, "36% Ni 3d, 26% C 2p"], [10.8, 196.5, 1, "80% Ni 3d"], [11.2, 62.9, 1, "46% C 2p"], [11.4, 102.3, 1, "44% C 2p, 34% Ni 3d"], [11.7, 75.7, 1, "44% C 2p, 26% H 1s"], [12.0, 46.3, 1, "61% C 2p, 26% H 1s"], [12.0, 175.8, 1, "67% Ni 3d"], [12.2, 51.6, 1, "53% C 2p, 23% H 1s"], [12.2, 69.8, 1, "52% C 2p, 25% H 1s"], [12.2, 90.2, 1, "44% C 2p, 27% Ni 3d"], [12.3, 161.9, 1, "61% Ni 3d"], [12.4, 78.6, 1, "46% C 2p, 27% H 1s"], [12.5, 34.1, 1, "59% C 2p, 33% H 1s"], [12.5, 54.0, 1, "45% C 2p, 25% H 1s"], [12.5, 129.8, 1, "46% Ni 3d, 26% C 2p"], [12.7, 42.6, 1, "46% C 2p, 29% H 1s"], [12.7, 78.7, 1, "38% C 2p, 26% H 1s"], [12.8, 55.3, 1, "37% C 2p, 26% H 1s"], [13.5, 128.0, 1, "45% Ni 3d, 36% C 2p"], [13.6, 34.7, 2, "55% C 2p, 34% H 1s"], [13.7, 29.3, 2, "58% C 2p, 36% H 1s"], [13.7, 41.1, 2, "54% C 2p, 34% H 1s"], [13.7, 122.1, 1, "44% Ni 3d, 28% C 2p"], [13.9, 93.5, 1, "41% C 2p, 30% Ni 3d"], [14.3, 30.5, 2, "65% C 2p, 26% H 1s"], [14.4, 36.5, 1, "64% C 2p, 22% H 1s"], [14.6, 73.5, 1, "44% C 2p, 23% Ni 3d"], [14.7, 29.4, 1, "59% C 2p, 32% H 1s"], [15.1, 41.3, 1, "59% C 2p, 22% H 1s"], [15.3, 29.1, 3, "66% C 2p, 24% H 1s"], [15.4, 28.6, 1, "58% C 2p"], [15.5, 36.9, 1, "54% C 2p"], [16.3, 38.3, 2, "56% C 2p"], [16.8, 32.3, 2, "55% C 2p, 24% N 2p"], [17.5, 36.7, 2, "44% C 2p"], [18.8, 40.2, 2, "30% C 2p, 28% H 1s"], [20.2, 41.0, 2, "29% C 2s, 23% N 2p"], [22.3, 35.8, 4, "48% C 2s, 33% H 1s"], [23.5, 42.0, 3, "39% C 2s, 23% C 2p"], [23.6, 38.0, 1, "43% C 2s, 27% H 1s"], [25.0, 38.8, 2, "59% C 2s"], [26.8, 47.0, 2, "34% N 2s, 30% C 2s"], [29.1, 49.2, 2, "40% N 2s, 34% C 2s"], [73.7, 125.4, 3, "100% Ni 3p", "DFT's"], [76.5, 126.6, 3, "100% Ni 3p", "DFT's"], [114.8, 66.0, 1, "99% Ni 3s", "DFT's"], [117.4, 66.4, 1, "99% Ni 3s", "DFT's"], [279.9, 435.5, 16, "99% C 1s", "DFT's"], [391.6, 601.3, 4, "100% N 1s", "DFT's"]], "BEB_cross_section_Å²": {"8 eV": 0.0261, "10 eV": 0.468, "12 eV": 1.32, "15 eV": 3.92, "20 eV": 9.92, "30 eV": 19.1, "50 eV": 27.3, "70 eV": 29.5, "100 eV": 29.4, "200 eV": 24.4, "500 eV": 14.9, "1000 eV": 9.24}, "its_peak": {"eV": 82, "Å²": 29.7}, "BEB_rate_coefficient_for_Maxwellian_electrons_m³_per_s": {"kT = 2 eV": 8.2e-16, "kT = 3 eV": 5.9e-15, "kT = 5 eV": 3.7e-14, "kT = 10 eV": 1.9e-13}, "agreement": "Its first level, at 7.79 eV, is 3% above ωB97M-V's vertical ionisation energy without its spin–orbit shift. Its peak is 11% above that on Hartree–Fock's levels, and its rate at kT = 3 eV is 13% above theirs."}, "in_ωB97M-V": {"dipole_moment_D": 3.46, "mean_polarisability_Å³": 21.7}, "atoms_in_ωB97X-D3(BJ)_Å": "Ni 0.000 0.000 0.000; H 0.721 0.620 1.220; C -0.562 3.367 -1.413; C -1.773 2.470 -1.162; C -2.512 2.878 0.117; N -1.314 1.095 -1.077; C -2.069 0.024 -1.216; C -3.480 0.012 -1.744; N -1.435 -1.076 -0.781; C -1.984 -2.419 -0.852; C -1.642 -3.078 -2.193; C -1.434 -3.232 0.318; H -0.861 4.423 -1.498; H 0.153 3.272 -0.580; H -0.048 3.072 -2.341; H -2.463 2.579 -2.020; H -3.404 2.251 0.277; H -1.848 2.752 0.987; H -2.836 3.930 0.073; H -3.604 -0.778 -2.498; H -4.180 -0.200 -0.921; H -3.752 0.975 -2.192; H -3.085 -2.383 -0.751; H -2.060 -4.096 -2.256; H -0.548 -3.143 -2.311; H -2.035 -2.492 -3.039; H -0.334 -3.283 0.259; H -1.701 -2.763 1.278; H -1.825 -4.261 0.308", "notes_on_the_results": {"doubts": ["In ωB97M-V, NiH(iPr-amd)⁺ at the neutral's structure is a mixture of spins (⟨S²⟩ is 1.73, against 0.75 for a pure doublet), and no energy is corrected for that."]}, "run_times": ["ωB97X-D3(BJ) relaxations of a neutral species, with its vibrations, and its single points in four functionals and with spin–orbit coupling, and its ions at that structure, its Hartree–Fock orbitals and its dipole in small fields, in PySCF (29 atoms): 4,808 s on 16 vCPUs (AMD EPYC).", "ωB97X-D3(BJ) single points of a neutral and its cation, with the neutral's Hartree–Fock orbitals and G0W0 levels, in PySCF (29 atoms): 806 s on 16 vCPUs (AMD EPYC)."]}